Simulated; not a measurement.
{"formula": "Co7Ir3", "space_group": "C2/m", "property": "Bader charges", "method": {"name": "r²SCAN, with Bader's analysis of the density", "program": "our DFT code", "known_error": "In our tests on over 100 crystals, our DFT code's and VASP's mean charges of an element differed by 0.01 e in the median, and by about 0.3 e at most, in perchlorates, where our DFT code's match a calculation with all the electrons."}, "notes": ["Sites are numbered by element in the order of the structure's list, and are given only where an element's atoms differ by 0.05 e or more.", "A Bader charge is not an oxidation state: in a salt it's usually smaller, and in an alloy it also counts how the atoms share the space.", "Our own script averages the atoms' charges, and gives any maximum of the density on a bond between two like atoms of a non-metal or metalloid to those atoms.", "Electrons between the atoms, as in an electride, count as an atom's unless the density has a maximum there.", "The values leave out spin–orbit coupling.", "The remaining notes are on the crystal's structure and ground state.", "r²SCAN puts the magnetic metals Cr, Fe and Co too low in energy beside many of their compounds, so one that has been made can seem unstable, most of all where that element is among its competing phases.", "The magnetic orders were compared without spin–orbit coupling, which is strong on Ir, and can change which is lowest.", "r²SCAN can give a metal moments that are too large, or that the real one lacks, and can choose the wrong order."], "structure": {"cell": {"a": 13.174, "b": 3.662, "c": 5.169, "beta": 101.87}, "sites": [["Co", "2a", 0, 0, 0], ["Co", "4i", 0.2002, 0, 0.597], ["Co", "4i", 0.4014, 0, 0.6988], ["Co", "4i", 0.4018, 0, 0.1978], ["Ir", "2c", 0, 0, 0.5], ["Ir", "4i", 0.1974, 0, 0.1063]], "relaxed_in": "r²SCAN", "starting_structure": "a calculated one from the Alexandria database"}, "values": {"mean_charges_e": {"Co": 0.32, "Ir": -0.74}, "charges_of_unlike_sites_e": {"Co1": 0.29, "Co2": 0.34, "Co3": 0.28, "Co4": 0.34, "Ir1": -0.84, "Ir2": -0.68}, "mean_basin_volumes_Å3": {"Co": 10.2, "Ir": 16.8}}, "ground_state": {"method": "r²SCAN", "program": "our DFT code", "energy_above_hull_meV_per_atom": 37, "magnetic_order": "ferromagnetic"}, "run_times": {"this_property": ["Our DFT code, r²SCAN single point with Bader charges (10 atoms, 768 k-points, spin-polarised): 1.7 min on 16 vCPUs (AMD EPYC)."]}}